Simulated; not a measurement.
{"formula": "BeAlSiO4(OH)", "space_group": "P2_1/c", "property": "the elastic constants, and the bulk, shear and Young's moduli", "method": {"name": "small strains, starting from the crystal as relaxed in r²SCAN+D3", "program": "our DFT code", "run_in": "r²SCAN+D3", "as_run": ["Our DFT code strained the relaxed crystal, in r²SCAN+D3."], "in_general": "The cell is strained slightly along each independent direction, its atoms are relaxed, and the elastic constants are read from the stresses, in the ground state's own method and magnetic order. The moduli are Hill's means for a dense polycrystal at 0 K. They say how a perfect crystal gives at first, and nothing of when it yields or breaks. Our DFT code, VASP or ABINIT gives the forces and stresses, and our own scripts fit the constants to them. Outside our DFT code they also relax the atoms, and they correct VASP's stress for its cutoff."}, "notes": ["Our DFT code strained the relaxed crystal, in r²SCAN+D3."], "structure": {"cell": {"a": 4.618, "b": 14.27, "c": 4.765, "beta": 100.22}, "sites": [["Be", "4e", 0.0431, 0.199, 0.3265], ["Al", "4e", 0.4576, 0.5552, 0.2483], ["H", "4e", 0.513, 0.2053, 0.4794], ["Si", "4e", 0.0361, 0.6003, 0.6772], ["O", "4e", 0.0277, 0.7003, 0.8441], ["O", "4e", 0.1512, 0.6227, 0.3783], ["O", "4e", 0.2623, 0.5318, 0.8815], ["O", "4e", 0.2904, 0.0537, 0.8986], ["O", "4e", 0.38, 0.1687, 0.3425]], "relaxed_in": "r²SCAN+D3", "starting_structure": "a measured one from the Crystallography Open Database"}, "values": {"bulk_modulus_in_GPa": 159, "shear_modulus_in_GPa": 102, "Young's_modulus_in_GPa": 252}, "notes_on_the_results": {"notes": ["Elastic constants in GPa (atoms relaxed under strains of about 1%, x along a and y in the plane of a and b): C₁₁ = 301, C₁₂ = 87.9, C₁₃ = 106, C₂₂ = 264, C₂₃ = 82.0, C₃₃ = 331, C₄₄ = 111, C₅₅ = 116, C₆₆ = 83.2, C₁₅ = 17.2, C₂₅ = 16.5, C₃₅ = −10.2, C₄₆ = 12.9.", "A polycrystal, by Hill's mean: bulk modulus 159 GPa, shear modulus 102 GPa, Young's modulus 252 GPa, Poisson's ratio 0.24."]}, "run_times": {"this_calculation": ["Our DFT code, r²SCAN+D3 relaxation in a fixed cell for the elastic constants, 9 runs (36 atoms, 72 k-points): from 15 s (2 steps) to 60 s (6 steps) on 16 vCPUs, summing to 3.8 min."]}}